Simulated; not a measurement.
{"formula": "Hf2MnFe5B2", "space_group": "P4/mbm", "property": "electric field gradients and quadrupole couplings", "method": {"name": "r²SCAN", "program": "dft", "known_error": "In our tests on 74 crystals, none a known magnet or with a U, 83 quadrupole couplings lay typically 10% from the measured ones, but small ones can be far off, and in four salts with nearly degenerate d orbitals Fe's Mössbauer splittings were mostly 1.6 to 3 times too large."}, "notes": ["The gradients are for atoms at rest. Vzz is the tensor's principal value of largest size. A coupling is the size of eQVzz/h, for the isotope's tabulated quadrupole moment Q (Stone, IAEA, INDC(NDS)-0833, 2021). A site's number counts its element's sites in the structure's order.", "Spin–orbit coupling is left out, which can move the gradients at and beside Hf. In our tests it moved some heavy elements' by next to nothing, and Bi's in Bi₂Se₃ by over half.", "The gradients are those of the magnetic state, whose order, uneven filling of the orbitals or slight distortion can give a site a gradient or an asymmetry that the structure's symmetry forbids. Where it makes a site's atoms differ, the largest is given. An NQR line leaves out the hyperfine field of that order, which would split it.", "The remaining notes are on the crystal's structure and ground state.", "r²SCAN puts the magnetic metals Cr, Fe and Co too low in energy beside many of their compounds, so one that has been made can seem unstable, most of all where that element is among its competing phases.", "r²SCAN can give a metal moments that are too large, or that the real one lacks, and can choose the wrong order."], "caution": "Some of these results are doubtful; see the notes after them.", "values": {"sites": {"Hf": {"Vzz_1e21_V_per_m2": -7.21, "asymmetry": 0.32, "isotope": "177Hf", "quadrupole_coupling_size_MHz": 587, "highest_NQR_line_MHz": 125}, "Mn": {"Vzz_1e21_V_per_m2": -1.78, "asymmetry": 0.0, "isotope": "55Mn", "quadrupole_coupling_size_MHz": 14.2, "highest_NQR_line_MHz": 4.25}, "Fe1": {"Vzz_1e21_V_per_m2": 3.89, "asymmetry": 0.38}, "Fe2": {"Vzz_1e21_V_per_m2": 2.81, "asymmetry": 0.9}, "B": {"Vzz_1e21_V_per_m2": -0.35, "asymmetry": 0.65, "Vzz_axis": "along c", "isotope": "11B", "quadrupole_coupling_size_MHz": 0.344, "highest_NQR_line_MHz": 0.184}}}, "structure": {"cell": {"a": 8.62, "c": 3.168}, "sites": [["Hf", "4g", 0.1751, 0.6751, 0], ["Mn", "2a", 0, 0, 0], ["Fe", "2c", 0, 0.5, 0.5], ["Fe", "8j", 0.0661, 0.2199, 0.5], ["B", "4g", 0.3768, 0.8768, 0]], "relaxed_in": "r²SCAN", "starting_structure": "a calculated one from the Alexandria database"}, "ground_state": {"method": "r²SCAN", "program": "dft", "energy_above_hull_meV_per_atom": 179, "magnetic_order": "ferromagnetic"}, "notes_on_the_results": {"notes": ["By Löwdin's projections, B's p orbital along the axis of Vzz holds 0.98 electrons, and the two across it 0.96 each on average. These counts move charge from anions to cations, so they compare only between sites with like neighbours, and to about 0.03 electron. In our tests an imbalance of under 0.2 electron followed the gradient poorly.", "At Hf, Mn, Fe1 and Fe2, a coarser mesh of k-points may change the gradient by up to a quarter, or by 0.04 × 10²¹ V/m² where it is small.", "Where the asymmetry is near 1, Vzz's sign and axis say little."]}, "run_times": {"this_property": ["r²SCAN single point with electric field gradients, 2 runs (20 atoms, spin-polarised): 57 s (352 k-points) and 2.3 min (792 k-points) on 16 vCPUs (Intel Xeon).", "r²SCAN single point (20 atoms, 352 k-points, spin-polarised): 61 s on 16 vCPUs (Intel Xeon).", "Together these used 68 vCPU-minutes."]}}